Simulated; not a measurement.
{"formula": "LaPtBi", "space_group": "P6_3mc", "property": "plasma frequency and Fermi velocity", "method": {"name": "r²SCAN+rVV10", "program": "The DFT code and BoltzTraP2 26.3.1", "known_error": "In our tests on 28 metals, its plasma frequencies missed the measured ones by 13% in the median and were mostly too high, most of all in the magnets Fe and FeSn, at 1.7 and 2.6 times the measured."}, "notes": ["BoltzTraP2 interpolated the bands from 720 irreducible k-points. The sums over the Fermi surface are at 300 K, without spin–orbit coupling. The plasma frequency is Drude's, unscreened. All electrons are taken to have one mean free path λ, which isn't calculated. Correlations that make electrons heavier are left out."], "caution": "Some of these results are doubtful; see the notes after them.", "values": {"plasma_frequency_eV": 0.87, "rms_fermi_velocity_1e5_m_per_s": 2.58, "resistivity_times_mean_free_path_1e-16_ohm_m2": 218, "lowest_plasma_frequency_eV": 0.58, "highest_plasma_frequency_eV": 0.98, "resistivity_times_mean_free_path_along_best_axis_1e-16_ohm_m2": 182, "resistivity_times_mean_free_path_along_worst_axis_1e-16_ohm_m2": 355}, "structure": {"cell": {"a": 4.702, "c": 8.171}, "sites": [["La", "2a", 0, 0, 0], ["Pt", "2b", "1/3", "2/3", 0.1926], ["Bi", "2b", "1/3", "2/3", 0.7636]], "relaxed_in": "r²SCAN+rVV10", "starting_structure": "a calculated one from the Alexandria database"}, "ground_state": {"method": "r²SCAN+rVV10", "program": "dft", "energy_above_hull_meV_per_atom": 68, "magnetic_order": "none"}, "notes_on_the_results": {"notes": ["The plasma frequency is 0.98 eV in the ab plane and 0.58 along c, with a root mean square of 0.87. On their own k-mesh, these sums have 0.11 states per eV and atom at the Fermi level.", "The resistivity times λ is 182 × 10⁻¹⁶ Ω m² in the ab plane and 355 along c, with a harmonic mean of 218.", "In this method it has few carriers, whose number rests on a slight overlap of the bands, so these figures are only rough.", "The remaining notes are on the crystal's structure and ground state.", "The crystal lies 68 meV per atom above another structure of this formula, one from the Materials Project in space group F-43m.", "Spin–orbit coupling takes the ground state's density of states at the Fermi level from 0.11 to 0.00 per eV per atom."]}, "run_times": {"this_property": ["r²SCAN+rVV10 single point with band energies, 2 runs (6 atoms, 405 k-points): 22 s (bands at 120 k-points) and 30 s (bands at 56 k-points) on 4 vCPUs (Intel Xeon).", "r²SCAN+rVV10 single point with band energies, 5 runs (6 atoms, 405 k-points): from 8 s (bands at 308 k-points) to 37 s (bands at 320 k-points) on 16 vCPUs, summing to 1.7 min.", "BoltzTraP2, band interpolation and Boltzmann transport, 4 runs (6 atoms, 6 bands): from 3 s (56 irreducible k-points) to 6 s (720 irreducible k-points) on 4 vCPUs (Intel Xeon), summing to 18 s.", "Together these used 32 vCPU-minutes."]}}